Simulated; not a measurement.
{"formula": "PuTiF6", "space_group": "P-1", "property": "Bader charges", "method": {"name": "r²SCAN+U (U = 1 eV on Pu and 1.4 eV on Ti), with Bader's analysis of the density", "program": "our DFT code", "known_error": "In our tests on over 100 crystals, our DFT code's and VASP's mean charges of an element differed by 0.01 e in the median, and by about 0.3 e at most, in perchlorates, where our DFT code's match a calculation with all the electrons."}, "notes": ["A Bader charge is not an oxidation state: in a salt it's usually smaller, and in an alloy it also counts how the atoms share the space.", "Our own script averages the atoms' charges, and gives any maximum of the density on a bond between two like atoms of a non-metal or metalloid to those atoms.", "The values leave out spin–orbit coupling.", "The remaining notes are on the crystal's structure and ground state.", "An order of f orbitals can distort a crystal far more here than it really does.", "In our tests on five chlorides and bromides, the gap in r²SCAN with a U was up to 1.5 eV too narrow. We have tested no fluoride, whose gap may be several eV too narrow.", "r²SCAN+U can choose the wrong magnetic order, or give one to a crystal that really has none."], "caution": "The crystal's structure or ground state is in some doubt; see the notes after the results.", "values": {"mean_charges_e": {"Pu": 2.38, "Ti": 2.23, "F": -0.77}, "mean_basin_volumes_Å3": {"Pu": 19.4, "Ti": 8.0, "F": 16.6}}, "structure": {"cell": {"a": 5.299, "b": 5.364, "c": 6.03, "alpha": 91, "beta": 116, "gamma": 119.04}, "sites": [["Pu", "1a", 0, 0, 0], ["Ti", "1g", 0, 0.5, 0.5], ["F", "2i", 0.1259, 0.2756, 0.7226], ["F", "2i", 0.1453, 0.4073, 0.2725], ["F", "2i", 0.4588, 0.8639, 0.738]], "relaxed_in": "r²SCAN+U (U = 1 eV on Pu and 1.4 eV on Ti)", "starting_structure": "a calculated one from the Alexandria database"}, "ground_state": {"method": "r²SCAN+U", "program": "our DFT code", "energy_above_hull_meV_per_atom": 94, "magnetic_order": "ferromagnetic", "kind_of_order_is_decided_in_this_method": false}, "notes_on_the_results": {"notes": ["The remaining notes are on the crystal's structure and ground state.", "The crystal's relaxation moved far from the starting structure.", "The crystal's relaxation began in space group Fm-3m with 8 atoms in the primitive cell, and didn't keep that symmetry.", "The ground state's moments on plutonium are the spins alone, without the orbital moments that spin–orbit coupling brings. The real moments on plutonium, and their order, may be quite different, or they may vanish.", "The magnetic order is undecided, since the lowest states are too close to rank with confidence."]}, "run_times": {"this_property": ["Our DFT code, r²SCAN+U single point with Bader charges (8 atoms, 6×6×6 k-mesh, spin-polarised): 37 s on 16 vCPUs (Intel Xeon)."]}}